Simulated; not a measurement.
{"formula": "NaAlSi3O8", "space_group": "Pc", "property": "spin–orbit splittings at the band edges", "method": {"name": "r²SCAN with spin–orbit coupling", "program": "dft", "known_error": "In our tests on 11 semiconductors with no atom heavier than tellurium, r²SCAN's split-off energies were typically 5% under the measured ones (in Carrier and Wei, arXiv:cond-mat/0403409), while its gaps are usually too narrow, and its spin splittings have had only one test against measurement (Sakano et al., arXiv:1205.3005)."}, "notes": ["The bands, and so the gap, were made self-consistent with spin–orbit coupling, with no atom moved.", "Coordinates of k are in the reciprocal axes of the conventional cell.", "The remaining notes are on the crystal's structure and ground state.", "The gap in r²SCAN is typically 20 to 30% too narrow, by our tests."], "structure": {"cell": {"a": 8.218, "b": 4.804, "c": 11.738, "beta": 132.42}, "sites": [["Na", "2a", 0, 0.2153, 0], ["Al", "2a", 0.1312, 0.3662, 0.3358], ["Si", "2a", 0.458, 0.0915, 0.6537], ["Si", "2a", 0.5194, 0.4187, 0.339], ["Si", "2a", 0.8316, 0.1365, 0.652], ["O", "2a", 0.2232, 0.2145, 0.5064], ["O", "2a", 0.3449, 0.4869, 0.3527], ["O", "2a", 0.4086, 0.1997, 0.1966], ["O", "2a", 0.591, 0.3012, 0.8026], ["O", "2a", 0.6187, 0.0268, 0.6232], ["O", "2a", 0.749, 0.2871, 0.4948], ["O", "2a", 0.9639, 0.3528, 0.7937], ["O", "2a", 0.9796, 0.125, 0.1842]], "relaxed_in": "r²SCAN", "starting_structure": "a calculated one from the Alexandria database"}, "values": {"r²SCAN_gap_without_the_coupling_eV": 5.78, "r²SCAN_gap_with_the_coupling_eV": 5.78, "valence_top_at": "near k = (0, 0.08, 0)", "conduction_bottom_at": "Γ", "valence_spin_splitting_meV": 0, "conduction_spin_splitting_meV": 0, "conduction_spin_splitting_coefficient_α_eV_Å": "under 0.05"}, "ground_state": {"method": "r²SCAN", "program": "dft", "energy_above_hull_meV_per_atom": 0, "magnetic_order": "none"}, "notes_on_the_results": {"notes": ["Without the coupling, neither edge is a threefold level that lies clear of the other bands, so no split-off energy is given.", "Spins at the valence edge: the band's two branches lie within 1 meV of each other. The edge lies 0.109 Å⁻¹ from Γ, where time reversal makes them meet, and 3.6 meV higher than the band there. That is more than the splitting, so the edge has been moved by something else, and no linear coefficient describes it.", "Spins at the conduction edge: the band's two branches lie within 1 meV of each other. Near Γ they have no splitting that is linear in k, or one with a coefficient under 0.05 eV Å."]}, "run_times": {"this_property": ["r²SCAN+SOC single point with band energies (26 atoms, 32 k-points, with a search for the band edges over many further k-points): 2.2 min on 16 vCPUs (Intel Xeon)."]}}